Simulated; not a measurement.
{"formula": "La2Pt6AlGe", "space_group": "C2/m", "property": "relaxed structure and formation energy", "method": {"name": "r²SCAN", "program": "our DFT code", "known_error": "On alloys and other crystals with few anions or none in our tests, it missed measured formation enthalpies by 0.05 eV per atom and volumes by 1.5% on average. Its competing phases and elements may have used any of our builds. Put on one zero, their energies agreed within 0.13 meV per atom in nine of ten, but about one magnetic run in fifty ended in another state."}, "notes": ["A learned potential took the relaxation's first steps, and DFT finished it. No distortion of lower symmetry was looked for, except any that an order of spins or orbitals brings, so the crystal may be unstable against one.", "The values with spin–orbit coupling rest on a further run, with no atom moved. All the others leave it out. In our tests on six compounds, our DFT code and VASP differed by 0.01 eV per atom on average in the coupling's effect on the formation energy.", "The hull is built from a list of measured and predicted phases of these elements, in the same method. Most of those were relaxed by a learned potential and then loosely by DFT, which in a few left the potential's cell as it was.", "In our tests the cohesive energies of 22 transition metals missed by 0.4 eV per atom on average, and a compound carries its elements' errors in proportion.", "The states at the Fermi level are averaged over about 0.1 eV.", "A label such as Pt1 counts that element's sites, in the structure's order.", "The formation energy is relative to double hcp La, fcc Pt, fcc Al and diamond Ge.", "Our list of phases has no other structure of this formula, so none was compared."], "structure": {"cell": {"a": 11.979, "b": 5.487, "c": 8.426, "beta": 132.38}, "sites": [["La", "4i", 0.2526, 0, 0.799], ["Pt", "4i", 0.248, 0, 0.3822], ["Pt", "8j", 0.0047, 0.2514, 0.2528], ["Al", "2a", 0, 0, 0], ["Ge", "2d", 0, 0.5, 0.5]], "relaxed_in": "r²SCAN", "before_relaxation": {"source": "a calculated one from the Alexandria database", "space_group": "C2/m", "cell": {"a": 12.053, "b": 5.523, "c": 8.489, "beta": 132.66}, "sites": [["La", "4i", 0.2528, 0, 0.7953], ["Pt", "4i", 0.2481, 0, 0.386], ["Pt", "8j", 0.0006, 0.2512, 0.2483], ["Al", "2a", 0, 0, 0], ["Ge", "2d", 0, 0.5, 0.5]]}}, "values": {"formation_energy_eV_per_atom": -1.004, "energy_above_hull_meV_per_atom": 93, "cohesive_energy_eV_per_atom": 5.95, "band_gap_eV": 0.0, "states_at_fermi_level_per_eV_per_atom": 0.32, "unenhanced_sommerfeld_coefficient_mJ_per_K2_per_mol_of_atoms": 0.74, "density_g_per_cm3": 12.57, "volume_Å3_per_atom": 20.45, "magnetic_order": "none", "formation_energy_with_spin_orbit_eV_per_atom": -0.965, "band_gap_with_spin_orbit_eV": 0.0, "states_at_fermi_level_with_spin_orbit_per_eV_per_atom": 0.35, "dimensions_of_bonding": 3, "is_polar": false, "nearest_neighbours_Å": {"Pt–Ge": 2.46, "Pt–Al": 2.51, "La–Pt": 3.13}, "neighbours": {"La": "11 Pt at 3.13 to 3.67 Å, 2 Al at 3.52 Å and 2 Ge at 3.57 Å", "Pt1": "1 Ge at 2.46 Å, 1 Al at 2.51 Å, 4 Pt (2 at 2.70 and 2 at 2.80 Å) and 3 La (2 at 3.14 and 1 at 3.47 Å) [2 more Pt at 3.37 Å]", "Pt2": "1 Al at 2.51 Å, 1 Ge at 2.52 Å, 4 Pt at 2.70 to 2.80 Å and 4 La at 3.13 to 3.67 Å", "Al": "6 Pt at 2.51 Å and 4 La at 3.52 Å", "Ge": "6 Pt (2 at 2.46 and 4 at 2.52 Å)"}, "lowest_mixture_of_other_formulas": [{"formula": "LaPt4Al", "space_group": "Cmmm", "share_of_atoms": 0.42, "formation_energy_eV_per_atom": -1.096, "structure_is_by_analogy": true}, {"formula": "LaPt2Ge2", "space_group": "P2_1/c", "share_of_atoms": 0.25, "formation_energy_eV_per_atom": -1.045, "structure_is_from": "the Materials Project"}, {"formula": "La7Pt16", "space_group": "I-42m", "share_of_atoms": 0.23, "formation_energy_eV_per_atom": -1.148, "structure_is_by_analogy": true}, {"formula": "LaPt6Al3", "space_group": "R-3c", "share_of_atoms": 0.1, "formation_energy_eV_per_atom": -1.11, "structure_is_by_analogy": true}], "energy_above_that_mixture_meV_per_atom": 93}, "notes_on_the_results": {"notes": ["No lower state came from starting with parallel or opposed spins."]}, "run_times": {"relaxation_and_ground_state": ["The learned potential PET-MAD, first guess at the structure, which DFT may not use (10 atoms): 14 s on 4 vCPUs (AMD EPYC).", "Our DFT code, r²SCAN single point, 4 runs (10 atoms): from 15 s (180 k-points, light settings) to 25 s (45 k-points, spin-polarised) on 4 vCPUs (Intel Xeon), summing to 82 s.", "Our DFT code, r²SCAN single point, 9 runs: from 7 s (10 atoms, 180 k-points, spin-polarised, light settings) to 36 s (20 atoms, 98 k-points, spin-polarised, light settings) on 16 vCPUs, summing to 2.6 min.", "Our DFT code, r²SCAN relaxation (10 atoms, 180 k-points, 6 steps): 14 s on 16 vCPUs (Intel Xeon).", "Our DFT code, r²SCAN single point with band energies (10 atoms, 245 k-points, bands at 315 k-points): 17 s on 16 vCPUs (Intel Xeon).", "Our DFT code, r²SCAN single point with density of states (10 atoms, 108 k-points, 864-point k-mesh for the density of states): 9 s on 16 vCPUs (AMD EPYC).", "Our DFT code, r²SCAN+SOC single point with density of states (10 atoms, 108 k-points, 864-point k-mesh for the density of states): 60 s on 16 vCPUs (Intel Xeon).", "Together these used 75 vCPU-minutes."]}}